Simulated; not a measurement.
{"formula": "V3Ga", "space_group": "Pm-3n", "property": "relaxed structure and ground state", "method": {"name": "revPBE+D3", "program": "dft", "in_general": "The crystal is relaxed with density functional theory in a plane-wave PAW code, using revPBE+D3, with spin. That is revPBE, a GGA functional, with the D3(BJ) correction for dispersion forces. DFT starts from a learned potential's guess (PET-MAD or PET-OMat) where that lies near the starting structure, and from the starting structure too where the guess goes far. A few collinear magnetic orders are tried wherever a moment survives, and the relaxation keeps the starting symmetry unless such an order lowers it. All this is at 0 K, for perfectly ordered crystals, without zero-point energy, spin–orbit coupling or a Hubbard U."}, "caution": "Some of these results are doubtful; see the notes after them.", "structure": {"cell": {"a": 4.683}, "sites": [["V", "6c", 0.25, 0, 0.5], ["Ga", "2a", 0, 0, 0]], "relaxed_in": "revPBE+D3", "starting_structure": "a calculated one from the Materials Project", "before_relaxation": {"space_group": "Pm-3n", "cell": {"a": 4.764}, "sites": [["V", "6c", 0.25, 0, 0.5], ["Ga", "2a", 0, 0, 0]]}}, "values": {"volume_Å3_per_atom": 12.84, "density_g_per_cm3": 7.2, "formation_energy_eV_per_atom": -0.202, "band_gap_eV": 0.0, "magnetic_order": "ferromagnetic", "net_spin_moment_μB_per_formula_unit": 0.52, "largest_atomic_spin_moment_μB": 0.12}, "notes_on_the_results": {"notes": ["Relaxed V₃Ga: space group Pm-3n, 8 atoms in the primitive cell, 12.84 Å³ per atom, 7.20 g/cm³", "Neighbours: V has 10 V (2 at 2.34 and 8 at 2.87 Å) and 4 Ga at 2.62 Å. Ga has 12 V at 2.62 Å [icosahedron].", "Formation energy: −0.202 eV per atom, from bcc V (space group Im-3m) and α-Ga (space group Cmce).", "Magnetism: undecided, since the lowest states are too close to rank with confidence. One has no moments, and the results here are for another, which is ferromagnetic, with a net moment of 0.52 μB per formula unit (μ₀M = 0.119 T). The moments within atomic spheres, whose radii are about 0.4 of each atom's shortest bond and so grow with it, are V 0.12 μB. DFT often gives a metal weak moments that the real one lacks, so these may not be real.", "This is the lowest state found from seven collinear starts. On the structure relaxed from parallel spins, rougher runs with fewer k-points give the states these energies in meV per V: parallel, 0; no moments, +0.6. With the full k-points, and relaxed only where that promised a gain, the best other state lies 0.7 meV per V higher.", "Band gap (revPBE+D3): none, so it is a metal. The density of states at the Fermi level, averaged over about 0.1 eV, is 1.85 per eV per atom. Its spin polarisation is 13%, in favour of the majority spin."]}, "run_times": {"this_calculation": ["revPBE+D3 single point, 10 runs: from 3 s (8 atoms, 500 k-points, light settings) to 21 s (8 atoms, 500 k-points, spin-polarised, light settings) on 4 vCPUs (AMD EPYC), summing to 89 s.", "revPBE+D3 single point (16 atoms, 6×6×6 k-mesh, spin-polarised, light settings): 7 s on 16 vCPUs (AMD EPYC).", "revPBE+D3 relaxation (8 atoms, 500 k-points, spin-polarised, 5 steps): 9 s on 4 vCPUs (AMD EPYC).", "revPBE+D3 single point with band energies, 2 runs (8 atoms, 864 k-points, bands at 85 k-points, spin-polarised): 11 to 12 s each on 4 vCPUs (AMD EPYC).", "s-dftd3, D3 dispersion energies at several volumes (8 atoms): 1 s on 4 vCPUs (AMD EPYC).", "Together these used 10 vCPU-minutes."]}}